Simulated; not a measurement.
{"formula": "AgBSe2", "space_group": "P-1", "property": "surface energy and band edges", "of": {"face": "(0 1 -1)", "termination": "Se, with Ag at 0.16 Å beneath it as cut"}, "method": {"name": "r²SCAN+rVV10 on a slab, with HSE06 for the band edges that are marked so", "program": "dft", "known_error": "In our tests on ten faces, ionisation energies were on average 0.4 eV off in HSE06 and 0.8 in r²SCAN, and up to 1.1 and 1.7 too low (MgO), and seven faces' affinities 0.3 and 0.4 eV off on average, and up to 0.9 and 1.2; the surface energy is untested."}, "notes": ["Layers, chains or molecules can stay where the learned potential left them, with forces under the limit, so the outer atoms' moves are unsure.", "The slab is bare and stoichiometric. A learned potential (PET-OMat) chose its cut and starting positions, from which r²SCAN+rVV10 relaxed it, with its middle held. A reconstruction may have been missed.", "The remaining notes are on the crystal's structure and ground state.", "r²SCAN+rVV10 puts Cu's and Ag's filled d levels too high, so such a compound's gap is typically 0.6 to 1.1 eV too narrow, and can close."], "caution": "The crystal's structure or ground state is in some doubt; see the notes after the results.", "values": {"surface_energy_J_per_m2": 0.29, "ionisation_energy_eV": 5.15, "electron_affinity_eV": 4.03, "ionisation_energy_hse06_eV": 5.41, "electron_affinity_hse06_eV": 3.74, "gap_at_face_eV": 1.12, "tensile_surface_stress_averaged_over_directions_N_per_m": -0.1, "outer_atoms_move_out_from_slab_middle_A": {"Se": 0.05}}, "structure": {"cell": {"a": 4.411, "b": 7.189, "c": 7.056, "alpha": 59.59, "beta": 85.59, "gamma": 88.16}, "sites": [["Ag", "2i", 0.245, 0.1204, 0.5056], ["B", "2i", 0.1033, 0.5802, 0.6024], ["Se", "2i", 0.1013, 0.7085, 0.2771], ["Se", "2i", 0.2682, 0.6894, 0.7714]], "relaxed_in": "r²SCAN+rVV10", "starting_structure": "a calculated one from the Alexandria database", "slab": {"atoms": 40, "thickness_A": 17.7, "surface_cell": {"a": 4.41, "b": 12.36, "gamma": 93.6}}}, "ground_state": {"method": "r²SCAN+rVV10", "program": "dft", "energy_above_hull_meV_per_atom": 117, "magnetic_order": "none"}, "notes_on_the_results": {"notes": ["The cut breaks 3.7 Ag–Se (2.69 Å) bonds per nm², besides 3.7 Ag–Ag (2.82 to 2.84 Å) contacts, for the two new faces together.", "Another cut of this face gives 0.27 J/m².", "The remaining notes are on the crystal's structure and ground state.", "Another structure of this formula, one built by analogy with a form of CuBSe₂, in space group I-42d, lies 71 meV per atom below the crystal."]}, "run_times": {"this_property": ["The learned potential PET-OMat, first guess at the structure, which DFT may not use (8 atoms): 13 s on 4 vCPUs (AMD EPYC).", "The learned potential PET-OMat, screening and relaxations of candidate slabs, 3 runs (at most 128 atoms): from 62 s (1 face) to 2.9 min (12 faces) on 16 vCPUs, summing to 5.0 min.", "r²SCAN+rVV10 relaxation in a fixed cell, 8 runs (cell with vacuum): from 11 s (24 atoms, 12 k-points, 5 steps) to 65 s (40 atoms, 8 k-points, 6 steps) on 16 vCPUs, summing to 5.2 min.", "r²SCAN+rVV10 single point, 9 runs (cell with vacuum): from 7 s (24 atoms, 15 k-points) to 49 s (32 atoms, 9 k-points) on 16 vCPUs, summing to 3.5 min.", "r²SCAN+rVV10 single point, 6 runs: from 14 s (8 atoms, 60 k-points) to 30 s (24 atoms, 3 k-points, cell with vacuum) on 4 vCPUs (Intel Xeon), summing to 2.2 min.", "r²SCAN+rVV10 single point with band energies, 4 runs (cell with vacuum): from 26 s (32 atoms, 15 k-points, bands at 35 k-points) to 97 s (40 atoms, 10 k-points, bands at 26 k-points) on 16 vCPUs, summing to 3.5 min.", "r²SCAN+rVV10 single point with band energies, 2 runs (8 atoms, bands at 1 k-point): 13 s (45 k-points) and 21 s (96 k-points) on 4 vCPUs (Intel Xeon).", "HSE06 single point with band energies (8 atoms, 96 k-points, bands at 1 k-point): 35 s on 16 vCPUs (AMD EPYC).", "HSE06 single point, 4 runs (cell with vacuum): from 21 s to 46 s (both of those: 24 atoms, 3 k-points) on 16 vCPUs, summing to 2.2 min.", "Together these used 5.5 vCPU-hours.", "These runs were for 4 cuts of its faces together."]}}